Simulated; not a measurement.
{"formula": "Sr2BiScO6", "space_group": "R-3", "property": "large polarons", "method": {"name": "r²SCAN, by Fröhlich's model and Feynman's solution of it, from the band masses, the Born charges and the vibrations at Γ", "program": "dft", "known_error": "In our tests on six simple semiconductors and halides, the electrons' coupling lay within 20% of the value that follows from measurements in five (listed by Devreese, arXiv:cond-mat/0004497) and was half of it in CuCl (whose measured phonon we took from memory), and holes, edges of d or f bands and compounds of Pb, Bi or Po weren't tested."}, "notes": ["Spin–orbit coupling is left out. Where an edge is made of the levels of Bi, other than s levels, it can change that carrier's mass severalfold, and the other values change with the mass.", "Masses are in electron masses, at the polar phonons' energy from each band edge, and α is the Fröhlich coupling. The model leaves out short-range forces, which can trap a carrier whatever its α.", "Here k is in the reciprocal vectors of the cell that is given.", "The remaining notes are on the crystal's structure and ground state.", "The gap in r²SCAN is typically 20 to 30% too narrow, by our tests."], "caution": "Some of these results are doubtful; see the notes after them.", "structure": {"cell": {"a": 5.833, "c": 14.091}, "sites": [["Sr", "6c", 0, 0, 0.2496], ["Bi", "3a", 0, 0, 0], ["Sc", "3b", 0, 0, 0.5], ["O", "18f", -0.0012, 0.4322, 0.2496]], "relaxed_in": "r²SCAN", "starting_structure": "a calculated one from the Alexandria database"}, "values": {"electron_frohlich_coupling": null, "electron_polaron_binding_meV": null, "electron_polaron_mass_m_e": null, "hole_frohlich_coupling": null, "hole_polaron_binding_meV": null, "hole_polaron_mass_m_e": null, "mean_longitudinal_polar_phonon_meV": null}, "ground_state": {"method": "r²SCAN", "program": "dft", "energy_above_hull_meV_per_atom": 8, "magnetic_order": "none"}, "notes_on_the_results": {"notes": ["A vibration at Γ is imaginary, at 33i cm⁻¹, so the crystal would distort. That vibration's kinetic energy is 82% O and 18% Sr.", "ε∞ is 4.39. What follows is for the undistorted crystal, and leaves out any vibration that stays imaginary with the long wave's own field. By the others, 1/ε∞ − 1/ε₀, as a mean over directions, is 0.194. The longitudinal polar modes that screen most lie between 18 and 86 meV. One mean stands for them only roughly. Of all this, only ε∞ counts as a value.", "Electrons, at the zone-boundary point k = (0, 0.5, 1): the conductivity mass is 0.64, and α uses ⟨√m⟩² = 0.64. Summed over the polar modes, α is 2.56, and with a mean phonon of 55 meV the length √(ħ/2mω) is 10.4 Å. The polaron is bound by 145 meV, and its mass is 1.1. None of these numbers for the electrons counts as a value, since the crystal would distort.", "Holes, at the zone-boundary point k = (0, 0.5, 1): the conductivity mass is 3.0, and α uses ⟨√m⟩² = 3.6. Summed over the polar modes, α is 6.11, and with a mean phonon of 54 meV the length √(ħ/2mω) is 4.4 Å. The polaron is bound by 373 meV, and its mass is 68. With the band's anisotropy, the coupling is taken to add to the polaron's mass as α = 7.58 would in a round band. By direction and band, the masses run from about 1.7 to 15 or more, so one mass stands for them only roughly. The polaron's binding and mass are unsure, since so strongly coupled a carrier may well trap itself and hop, which a large polaron's model doesn't describe. None of these numbers for the holes counts as a value, since the crystal would distort, and since in r²SCAN another valley at the zone-boundary point k = (0.5, 0, 0.5), or a flat stretch of the band, lies within 0.05 eV of their edge, and the model leaves that out.", "The remaining notes are on the crystal's structure and ground state.", "The crystal lies 8 meV per atom above another structure of this formula, one from Alexandria in space group P2_1/c."]}, "run_times": {"this_property": ["r²SCAN DFPT Γ-point phonons, permittivity and Born charges with their ground state (10 atoms, 5×5×5 k-mesh, further k-points of its own for the field's response): 15 s on 16 vCPUs (AMD EPYC).", "r²SCAN single point with band energies (10 atoms, 4×4×4 k-mesh, bands at 189 k-points): 6 s on 16 vCPUs (AMD EPYC).", "r²SCAN single point with band energies, 2 runs (10 atoms, 4×4×4 k-mesh, bands at 22 k-points): 6 to 11 s each on 4 vCPUs (Intel Xeon).", "Together these used 6.7 vCPU-minutes."]}}